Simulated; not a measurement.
{"formula": "Pb3GeO5", "space_group": "P2_1", "property": "point defect", "of": {"defect": "Ge vacancy"}, "method": {"name": "HSE06 supercell at one k-point, with the atoms held where r²SCAN left them after a search in PBEsol, and corrected for its size", "program": "VASP 6.6.1, with our DFT code for the band gap and the permittivities, and pydefect 0.10.1 for the correction"}, "notes": ["Charges from +4 to −4 were calculated, in a supercell of 72 atoms whose images lie 11.1 Å apart. There, at one mean-value k-point, away from Γ, VASP relaxed 67 defect structures with PBEsol, and then, with r²SCAN, the best at each charge that the defect held. A relaxation stops, often at its first step in the second functional, once it is predicted to gain under 4 meV more in the first or 8 meV in the second, and that gain is counted. One that runs out of steps may have up to 50 meV left. The size correction (after Kumagai and Oba) uses a static permittivity of 12 to 28 by axis.", "Only the nearest neighbours are listed, so longer bonds may be left out.", "In such a compound of Pb, HSE06's gap may be too wide as well as too narrow, and the levels' depths err with it.", "The remaining notes are on the crystal's structure and ground state.", "The gap in r²SCAN is typically 20 to 30% too narrow, by our tests.", "With spin–orbit coupling a gap in r²SCAN is usually too narrow, so it needn't be nearer the real one than the gap without."], "caution": "Some of these results are doubtful; see the notes after them.", "values": {"host_band_gap_eV": 3.31, "stable_charges": null, "transition_levels": [{"charges": "+3/+2", "above_valence_band_eV": 0.39, "below_conduction_band_eV": 2.91}, {"charges": "+2/-1", "above_valence_band_eV": null, "below_conduction_band_eV": null}, {"charges": "-1/-2", "above_valence_band_eV": 1.4, "below_conduction_band_eV": 1.91}, {"charges": "-2/-4", "above_valence_band_eV": 1.79, "below_conduction_band_eV": 1.52}]}, "structure": {"cell": {"a": 5.314, "b": 10.552, "c": 5.543, "beta": 93.17}, "sites": [["Pb", "2a", 0.0058, 0, 0.019], ["Pb", "2a", 0.0146, 0.7332, 0.4953], ["Pb", "2a", 0.476, 0.2487, 0.0526], ["Ge", "2a", 0.4758, 0.0082, 0.5536], ["O", "2a", 0.1248, 0.6936, 0.8933], ["O", "2a", 0.2, 0.5434, 0.4029], ["O", "2a", 0.3332, 0.0691, 0.8109], ["O", "2a", 0.3296, 0.0904, 0.3058], ["O", "2a", 0.4265, 0.8446, 0.5323]], "relaxed_in": "r²SCAN", "starting_structure": "a measured one from the Crystallography Open Database"}, "ground_state": {"method": "r²SCAN", "program": "our DFT code", "energy_above_hull_meV_per_atom": 0, "magnetic_order": "none"}, "notes_on_the_results": {"notes": ["VASP then ran HSE06 on ten of the defect's structures and on the perfect cell, with the atoms held. Those are the states that were stable in r²SCAN or might become so, and the hybrid hasn't tested any other charge. The valence-band top is the perfect cell's highest level, moved by r²SCAN's step from its k-point to the true top, and the gap of 3.3 eV is HSE06's by our DFT code. These values leave out spin–orbit coupling, which narrows the ground state's gap by 0.17 eV.", "The study in r²SCAN has these doubts. The closed shell at a charge of 0 came out unstable beside a stable open one, from whose structure it wasn't started. So a lower form or spin of it may have been missed, and its energy and levels aren't settled. The hybrid ran only on its structures, so a level beside a charge of 0 isn't settled here either.", "As the Fermi level rises through the gap, the defect's charge seems to go from +3 to +2, then −1, then −2, then −4. (+3/+2) lies 0.39 eV above the valence-band top and 2.91 eV below the conduction-band bottom. (+2/−1) isn't settled, and came out 0.89 eV above the valence-band top and 2.42 eV below the conduction-band bottom. It takes more than one electron at once (negative U), and there the charge +1 lies 0.29 eV higher and 0 lies 0.33 eV higher. (−1/−2) lies 1.40 eV above the valence-band top and 1.91 eV below the conduction-band bottom. (−2/−4) lies 1.79 eV above the valence-band top and 1.52 eV below the conduction-band bottom. It takes more than one electron at once (negative U), and there the charge −3 lies 0.32 eV higher.", "Counting from the valence-band top, the study from r²SCAN's energies, in the same gap, has (+3/+2) at 0.75 eV; (+2/−1) at 0.79 eV; (−1/−2) at 1.35 eV; (−2/−4) at 1.68 eV. Not all of that study's levels are settled.", "At a charge of −4, one Pb atom nearby moves 1.9 Å towards the site, and then has 5 O at 2.31 to 2.69 Å. At a charge of −2, one Pb atom nearby moves 2.6 Å towards the site, and then has 3 O at 2.16 to 2.34 Å, and two O have formed a bond of 1.46 Å. At a charge of −1, with one unpaired electron and 86% of the atoms' spin on two O, one Pb atom nearby moves 2.3 Å towards the site, and then has 4 O at 2.17 to 2.56 Å, and two O have formed a bond of 1.36 Å. At a charge of +2, one O atom nearby moves 1.8 Å, into the empty site, and then has 2 O at 1.39 to 1.48 Å, while one other O atom moves 1.7 Å, and 4 atoms have between them formed 3 O–O bonds of 1.39 to 1.48 Å. At a charge of +3, with one unpaired electron and 84% of the atoms' spin on two O, one O atom nearby moves 2.2 Å, into the empty site, and then has 1 O at 1.29 Å, while one other O atom moves 1.5 Å, and 4 atoms have between them formed 2 O–O bonds of 1.29 Å.", "At a charge of +3, HSE06 leaves a force of 1.8 eV/Å, net of any in the perfect cell, on an atom, so that state might gain up to some tenths of an eV by relaxing.", "At a charge of +4, +3, +2, 0 and −2 at least one starting structure didn't settle, or rearranged the whole cell, and is left out. At a charge of −2 or above, the vacancy's holes can bond the anions around it in many ways. So further starting structures brought those anions together, or moved one towards the empty site. The most promising new structures, if any, were also relaxed in r²SCAN, and count where it finds them clearly lower. A still lower one isn't ruled out.", "The remaining notes are on the crystal's structure and ground state.", "Learned potentials relaxed some other structures of this formula and put them higher, and DFT didn't calculate them, so one may still be lower."], "on_the_method": {"known_error": "This sort of defect wasn't checked systematically, but donors' levels deeper than 0.1 eV were 0.3 eV from measured ones on average, and anion vacancies' 0.5 eV."}}, "run_times": {"this_property": ["Our DFT code, r²SCAN single point (18 atoms, 36 k-points): 20 s on 4 vCPUs (Intel Xeon 6975P-C).", "Our DFT code, HSE06 single point with band energies (18 atoms, 45 k-points, bands at 2 k-points): 2.7 min on 16 vCPUs (AMD EPYC).", "Our DFT code, r²SCAN single point with band energies (18 atoms, 64 k-points, bands at 4 k-points): 16 s on 4 vCPUs (AMD EPYC).", "Our DFT code, r²SCAN DFPT Γ-point phonons, permittivity and Born charges with their ground state (18 atoms, 48 k-points, further k-points of its own for the field's response): 83 s on 16 vCPUs (AMD EPYC).", "pydefect, finite-size charge corrections, 84 runs: 2 to 6 s each on 4 vCPUs, summing to 3.8 min.", "Its runs, timed or not, include those on the perfect crystal, and the semilocal search for the defect's structures."]}}